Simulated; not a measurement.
{"formula": "RbCoBr2F", "space_group": "P2_1/m", "property": "refractive index and optical absorption", "method": {"name": "r²SCAN+U+rVV10 by independent particles, moved to HSE06's gap, without excitons, local fields, phonons or spin–orbit coupling", "program": "dft", "known_error": "We have no test on magnets, and in our tests on 54 other crystals with direct gaps over 1.2 eV, it missed the refractive index measured below the gap by 3% on average."}, "notes": ["In a magnet one shift for all transitions is crude, and those within an ion's own shell, which colour many such crystals, are missing.", "The onsets share the error of HSE06's gap. In our tests on 44 magnetic insulators of 3d metals, HSE06 missed the measured gap, mostly an edge of absorption, by 0.7 eV on average, and was usually too wide.", "The remaining notes are on the crystal's structure and ground state.", "In our tests on five chlorides and bromides, the gap in r²SCAN with a U was up to 1.5 eV too narrow. We have tested no fluoride, whose gap may be several eV too narrow.", "r²SCAN+U+rVV10 can choose the wrong magnetic order, or give one to a crystal that really has none."], "structure": {"cell": {"a": 7.676, "b": 3.997, "c": 8.379, "beta": 106.87}, "sites": [["Rb", "2e", 0.1315, 0.25, 0.3289], ["Co", "2e", 0.3534, 0.25, 0.8127], ["Br", "2e", 0.5912, 0.25, 0.3613], ["Br", "2e", 0.701, 0.25, -0.0172], ["F", "2e", 0.1006, 0.25, 0.6907]], "relaxed_in": "r²SCAN+U+rVV10 (U = 2.3 eV on Co)", "starting_structure": "a calculated one from the Alexandria database"}, "values": {"refractive_index_at_long_wavelengths": 1.78, "electronic_permittivity": 3.16, "refractive_index_at_589_nm": 1.81, "refractive_index_at_589_nm_by_polarisation": {"nearly perpendicular to the bc plane": 1.77, "at 4° from c": 1.81, "along b": 1.85}, "birefringence_at_long_wavelengths": 0.075, "birefringence_at_589_nm": 0.087, "abbe_number": 33, "onset_of_direct_absorption_at_1_per_μm_eV": 4.33, "onset_above_band_gap_eV": 0.23, "onset_of_direct_absorption_at_10_per_μm_eV": 4.91, "direct_absorption_at_589_nm_per_μm": 0, "efficiency_of_an_ideal_solar_cell_0.5_μm_thick_by_direct_absorption_percent": 0.0}, "ground_state": {"method": "r²SCAN+U+rVV10", "program": "dft", "energy_above_hull_meV_per_atom": 67, "magnetic_order": "antiferromagnetic"}, "notes_on_the_results": {"notes": ["Every transition is moved up by 1.03 eV, which makes the least direct gap 4.22 eV, as in HSE06. The band gap in HSE06 is 4.10 eV, and without phonons nothing is absorbed between the two.", "The transition across r²SCAN+U+rVV10's least direct gap is forbidden or nearly so: its Kane energy 2|p|²/m is under 0.01 eV. The first transition at that point whose mean Kane energy is 1 eV or more lies 0.99 eV higher.", "Some polarisation reaches 1 per μm at 4.23 eV, and at 4.84 eV all of them do, a spread of 0.61 eV. The first polarisation lies at 50° from a and the last at 6° from a, 44° apart. In between, the strongest absorption falls back to 0.69 per μm, at 4.42 eV.", "Up to 11 eV, the mean ε₂, smoothed by 0.1 eV, has 6 peaks, of which the lowest in energy and the most prominent are 1.6 at 5.1 eV, 3.4 at 7.9 eV, 3.5 at 8.5 eV and 4.4 at 9.4 eV."]}, "run_times": {"this_property": ["HSE06 single point with band energies (20 atoms, 12 k-points, bands at 6 k-points, spin-polarised): 2.8 min on 16 vCPUs (Intel Xeon).", "r²SCAN+U+rVV10 single point with independent-particle optics (20 atoms, 84 k-points, 42-point k-mesh for the optics, 204 bands, k·p interpolation between the k-points, spin-polarised): 2.1 min on 16 vCPUs (Intel Xeon).", "r²SCAN+U+rVV10 single point with independent-particle optics (20 atoms, 84 k-points, 1 k-point for the optics, 60 empty bands, spin-polarised): 1.9 min on 16 vCPUs (Intel Xeon).", "Together these used 1.8 vCPU-hours."]}}